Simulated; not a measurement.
{"formula": "Gd7CoI12", "space_group": "P1", "property": "Bader charges", "method": {"name": "r²SCAN+rVV10, with Bader's analysis of the density", "program": "our DFT code", "known_error": "In our tests on over 100 crystals, our DFT code's and VASP's mean charges of an element differed by 0.01 e in the median, and by about 0.3 e at most, in perchlorates, where our DFT code's match a calculation with all the electrons."}, "notes": ["Sites are numbered by element in the order of the structure's list, and are given only where an element's atoms differ by 0.05 e or more.", "A Bader charge is not an oxidation state: in a salt it's usually smaller, and in an alloy it also counts how the atoms share the space.", "Our own script averages the atoms' charges, and gives any maximum of the density on a bond between two like atoms of a non-metal or metalloid to those atoms.", "The values leave out spin–orbit coupling.", "The remaining notes are on the crystal's structure and ground state.", "Without a U, the gap in r²SCAN+rVV10 of a compound with moments on an open d shell can be several times too narrow.", "r²SCAN+rVV10 can choose the wrong magnetic order, or give one to a crystal that really has none."], "caution": "The crystal's structure or ground state is in some doubt; see the notes after the results.", "values": {"mean_charges_e": {"Gd": 1.54, "Co": -2.45, "I": -0.69}, "charges_of_unlike_sites_e": {"Gd1": 1.53, "Gd2": 1.55, "Gd3": 1.59, "Gd4": 1.5, "Gd5": 1.61, "Gd6": 1.48, "Gd7": 1.52}, "mean_basin_volumes_Å3": {"Gd": 19.9, "Co": 30.2, "I": 46.6}}, "structure": {"cell": {"a": 9.592, "b": 9.616, "c": 9.651, "alpha": 107.54, "beta": 107.38, "gamma": 107.6}, "sites": [["Gd", "1a", 0, 0, 0], ["Gd", "1a", 0.0603, 0.6032, 0.202], ["Gd", "1a", 0.1342, 0.3341, 0.4107], ["Gd", "1a", 0.3268, 0.3993, 0.1318], ["Gd", "1a", 0.5565, 0.828, 0.6244], ["Gd", "1a", 0.7354, 0.2028, 0.0707], ["Gd", "1a", 0.9232, 0.2623, 0.7938], ["Co", "1a", 0.0328, 0.3027, 0.1059], ["I", "1a", 0.109, 0.9843, 0.3324], ["I", "1a", 0.1958, 0.6987, 0.5765], ["I", "1a", 0.2621, 0.3836, 0.7874], ["I", "1a", 0.353, 0.0726, 0.0299], ["I", "1a", 0.4269, 0.7766, 0.266], ["I", "1a", 0.5071, 0.4673, 0.4968], ["I", "1a", 0.5535, 0.1604, 0.7125], ["I", "1a", 0.6401, 0.8277, 0.957], ["I", "1a", 0.7121, 0.5322, 0.179], ["I", "1a", 0.799, 0.2273, 0.4204], ["I", "1a", 0.8906, 0.9078, 0.6265], ["I", "1a", 0.9598, 0.6218, 0.8725]], "relaxed_in": "r²SCAN+rVV10", "starting_structure": "a calculated one from the Open Quantum Materials Database"}, "ground_state": {"method": "r²SCAN+rVV10", "program": "our DFT code", "energy_above_hull_meV_per_atom": 9, "magnetic_order": "ferrimagnetic"}, "notes_on_the_results": {"notes": ["The remaining notes are on the crystal's structure and ground state.", "The crystal's relaxation began in space group R-3 with 20 atoms in the primitive cell, and didn't keep that symmetry.", "The ground state's band edges weren't searched for again with spin–orbit coupling, so its gap with that may be too wide."]}, "run_times": {"this_property": ["Our DFT code, r²SCAN+rVV10 single point with Bader charges (20 atoms, 160 k-points, spin-polarised): 25 min on 16 vCPUs (AMD EPYC)."]}}